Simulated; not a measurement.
{"formula": "Cu10Hg3Zn2Sn5S20", "space_group": "C2", "property": "elastic stiffness", "method": {"name": "r²SCAN, from the stresses under strains of about 1% with the atoms relaxed, at 0 K", "program": "dft", "known_error": "In our tests of r²SCAN on semiconductors and insulators without moments, the bulk modulus was typically 6% from the measured one (167 crystals), and the shear modulus 4%, mostly too high (57). The strained cells have tetrahedra with Blöchl's correction."}, "notes": ["The constants are the independent ones, in Voigt's notation, with x along a and y in the plane of a and b.", "The first three moduli are a polycrystal's, as Hill's means of Reuss's and Voigt's bounds, and they give the sound speeds and the Debye temperature. The hydrostatic bulk modulus is a single crystal's, in the limit of zero pressure. The minimum conductivity is Cahill's estimate of what vibrations alone would carry in the same solid fully disordered, at high temperature, and isn't the crystal's.", "An elastically stable crystal can still have unstable vibrations.", "The values leave out spin–orbit coupling.", "The remaining notes are on the crystal's structure and ground state.", "r²SCAN puts Cu's and Ag's filled d levels too high, so such a compound's gap is typically 0.6 to 1.1 eV too narrow, and can close."], "caution": "The crystal's structure or ground state is in some doubt; see the notes after the results.", "values": {"bulk_modulus_GPa": 73.6, "shear_modulus_GPa": 27.2, "young_modulus_GPa": 72.7, "poisson_ratio": 0.34, "elastically_stable": true, "elastic_constants_GPa": {"C11": 108, "C12": 62.1, "C13": 49.2, "C22": 95.7, "C23": 63.5, "C33": 109, "C44": 40.1, "C55": 23.6, "C66": 37.7, "C15": -9.5, "C25": -0.5, "C35": 9.6, "C46": -1.9}, "density_g_per_cm3": 5.22, "hydrostatic_bulk_modulus_GPa": 73.6, "bulk_modulus_bounds_GPa": [73.6, 73.6], "shear_modulus_bounds_GPa": [25.0, 29.5], "universal_anisotropy_index": 0.91, "bulk_over_shear_modulus": 2.7, "young_moduli_along_x_y_z_GPa": [62.1, 45.7, 60.5], "linear_compressibilities_along_x_y_z_per_TPa": [4.67, 4.47, 4.45], "longitudinal_sound_speed_km_per_s": 4.59, "transverse_sound_speed_km_per_s": 2.28, "mean_sound_speed_km_per_s": 2.56, "debye_temperature_K": 278, "minimum_lattice_thermal_conductivity_W_per_m_K": 0.68}, "structure": {"cell": {"a": 12.218, "b": 5.508, "c": 24.617, "beta": 90.49}, "sites": [["Cu", "4c", -0.0058, 0, 0.2557], ["Cu", "4c", 0.105, 0.5008, 0.6449], ["Cu", "4c", 0.0957, 0.5053, 0.1529], ["Cu", "4c", 0.1979, 0.0042, 0.0504], ["Cu", "4c", 0.202, -0.0039, 0.5485], ["Hg", "2a", 0, 0.5002, 0], ["Hg", "4c", 0.2081, 0.5016, 0.7958], ["Zn", "4c", 0.0949, -0.0017, 0.4031], ["Sn", "2b", 0, 0.4981, 0.5], ["Sn", "4c", 0.1031, 0.0024, 0.8974], ["Sn", "4c", 0.1915, 0.5002, 0.3067], ["S", "4c", 0.0408, 0.7631, 0.8196], ["S", "4c", 0.0352, 0.7576, 0.3295], ["S", "4c", 0.0581, 0.2393, 0.5754], ["S", "4c", 0.0584, 0.2447, 0.0822], ["S", "4c", 0.1274, 0.2681, 0.2284], ["S", "4c", 0.1469, 0.2398, 0.7151], ["S", "4c", 0.1564, 0.7521, 0.4755], ["S", "4c", 0.1652, 0.7648, 0.9755], ["S", "4c", 0.2351, 0.7461, 0.1217], ["S", "4c", 0.2512, 0.7362, 0.6183]], "relaxed_in": "r²SCAN", "starting_structure": "a calculated one from the Materials Project"}, "ground_state": {"method": "r²SCAN", "program": "dft", "energy_above_hull_meV_per_atom": 8, "magnetic_order": "none"}, "notes_on_the_results": {"notes": ["The remaining notes are on the crystal's structure and ground state.", "The ground state's band edges weren't searched for again with spin–orbit coupling, so its gap with that may be too wide."]}, "run_times": {"this_property": ["r²SCAN relaxation in a fixed cell for the elastic constants, 2 runs (40 atoms, 162 k-points, 4 steps): 8 s each on one H100 GPU.", "r²SCAN relaxation in a fixed cell for the elastic constants, 7 runs (40 atoms, 162 k-points): from 74 s (3 steps) to 8.8 min (5 steps) on 16 vCPUs, summing to 26 min.", "r²SCAN single point for the elastic constants (40 atoms, 162 k-points): 3.7 min on 4 vCPUs (Intel Xeon 6975P-C).", "Together these used 7.1 vCPU-hours and 15 s of an H100."]}}